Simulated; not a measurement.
{"formula": "AgHg2GaS4", "space_group": "I-42m", "property": "surface energy and band edges", "of": {"face": "(1 0 1)", "termination": "half a plane of Ag, with S at 0.80 Å beneath it as cut"}, "method": {"name": "r²SCAN on a slab", "program": "dft", "known_error": "In our r²SCAN tests on ten faces, ionisation energies were 0.8 eV too low on average and up to 1.7 (MgO and ZnO), and seven faces' affinities 0.4 eV off on average and up to 1.2; the surface energy is untested."}, "notes": ["The cut leaves half of one plane on each side, and a face that ends in a whole plane can have very different values.", "The cut breaks 5.5 Ag–S (2.56 Å) and 5.5 Hg–S (2.56 Å) bonds per nm², for the two new faces together.", "The slab is bare and stoichiometric. A learned potential (PET-OMat) chose its cut and starting positions, from which r²SCAN relaxed it, with its middle held. A reconstruction may have been missed.", "The values leave out spin–orbit coupling.", "The remaining notes are on the crystal's structure and ground state.", "r²SCAN puts Cu's and Ag's filled d levels too high, so such a compound's gap is typically 0.6 to 1.1 eV too narrow, and can close."], "caution": "Some of these results are doubtful; see the notes after them.", "values": {"surface_energy_J_per_m2": 0.29, "ionisation_energy_eV": 5.92, "electron_affinity_eV": 5.39, "gap_at_face_eV": 0.53, "tensile_surface_stress_averaged_over_directions_N_per_m": -0.3, "outer_atoms_move_out_from_slab_middle_A": {"Ag": -1.0}}, "structure": {"cell": {"a": 5.841, "c": 11.124}, "sites": [["Ag", "2a", 0, 0, 0], ["Hg", "4d", 0, 0.5, 0.25], ["Ga", "2b", 0, 0, 0.5], ["S", "8i", 0.2304, 0.2304, 0.3856]], "relaxed_in": "r²SCAN", "starting_structure": "a calculated one, made by putting other elements into a structure from the Materials Project or the Crystallography Open Database and relaxing it with the learned potential PET-OMat", "slab": {"atoms": 64, "thickness_A": 20.7, "surface_cell": {"a": 5.84, "b": 12.56, "gamma": 90.0}}}, "ground_state": {"method": "r²SCAN", "program": "dft", "energy_above_hull_meV_per_atom": 18, "magnetic_order": "none"}, "notes_on_the_results": {"notes": ["Relaxing moves Ag atoms by up to 1.2 Å, so the values are of a face that has rearranged, and may no longer end as it was cut.", "A calculation of the band edges in HSE06 failed."]}, "run_times": {"this_property": ["The learned potential PET-OMat, first guess at the structure, which DFT may not use (8 atoms): 10 s on 4 vCPUs (AMD EPYC).", "The learned potential PET-OMat, screening and relaxations of candidate slabs, 3 runs (at most 128 atoms): from 67 s (1 face) to 5.5 min (13 faces) on 16 vCPUs (AMD EPYC), summing to 7.9 min.", "r²SCAN relaxation in a fixed cell, 8 runs (cell with vacuum): from 22 s (24 atoms, 16 k-points, 5 steps) to 1.9 min (80 atoms, 6 k-points, 6 steps) on 16 vCPUs, summing to 8.7 min.", "r²SCAN single point, 8 runs: from 17 s (8 atoms, 175 k-points) to 75 s (48 atoms, 4 k-points, cell with vacuum) on 4 vCPUs (AMD EPYC), summing to 4.6 min.", "r²SCAN single point, 9 runs (cell with vacuum): from 22 s (24 atoms, 25 k-points) to 1.8 min (80 atoms, 12 k-points) on 16 vCPUs (AMD EPYC), summing to 7.1 min.", "r²SCAN single point with band energies, 4 runs (cell with vacuum): from 37 s (32 atoms, 25 k-points, bands at 28 k-points) to 3.8 min (80 atoms, 12 k-points, bands at 14 k-points) on 16 vCPUs (AMD EPYC), summing to 8.1 min.", "r²SCAN single point with band energies, 2 runs (8 atoms, bands at 1 k-point): 9 s (75 k-points) and 10 s (5×5×5 k-mesh) on 4 vCPUs (AMD EPYC).", "HSE06 single point with band energies (8 atoms, 75 k-points, bands at 1 k-point): 28 s on 16 vCPUs (AMD EPYC).", "HSE06 single point, 3 runs (cell with vacuum): from 4.5 min (24 atoms, 9 k-points) to 52 min (48 atoms, 4 k-points) on 16 vCPUs (AMD EPYC), summing to 67 min.", "HSE06 single point, unfinished (48 atoms, 6 k-points, cell with vacuum): 5.0 h on 16 vCPUs (Intel Xeon).", "Together these used 107 vCPU-hours.", "These runs were for 4 cuts of its faces together."]}}